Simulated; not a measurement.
{"formula": "BaCu2Bi2", "space_group": "P4/nmm", "property": "relaxed structure and formation energy", "method": {"name": "r²SCAN+rVV10", "program": "dft"}, "notes": ["A learned potential took the relaxation's first steps, and DFT finished it. No distortion of lower symmetry was looked for, except any that an order of spins or orbitals brings, so the crystal may be unstable against one.", "The hull is built from a list of measured and predicted phases of these elements, in the same method. Most of those were relaxed by a learned potential and then loosely by DFT, which in a few left the potential's cell as it was.", "In our tests the cohesive energies of 22 transition metals missed by 0.4 eV per atom on average, and a compound carries its elements' errors in proportion.", "Without spin–orbit coupling, which lowers free atoms of Tl, Pb, Bi and Po, the cohesive energy is too high.", "The states at the Fermi level are averaged over about 0.1 eV.", "A label such as Cu1 counts that element's sites, in the structure's order.", "The formation energy is relative to bcc Ba, fcc Cu and rhombohedral Bi."], "caution": "Some of these results are doubtful; see the notes after them.", "values": {"formation_energy_eV_per_atom": -0.398, "energy_above_hull_meV_per_atom": 92, "cohesive_energy_eV_per_atom": 3.52, "band_gap_eV": 0.0, "states_at_fermi_level_per_eV_per_atom": 0.31, "unenhanced_sommerfeld_coefficient_mJ_per_K2_per_mol_of_atoms": 0.74, "density_g_per_cm3": 9.01, "volume_Å3_per_atom": 25.15, "magnetic_order": "none", "formation_energy_with_spin_orbit_eV_per_atom": -0.377, "band_gap_with_spin_orbit_eV": 0.0, "states_at_fermi_level_with_spin_orbit_per_eV_per_atom": 0.3, "dimensions_of_bonding": 3, "is_polar": false, "nearest_neighbours_Å": {"Cu–Bi": 2.68, "Ba–Cu": 3.53}, "neighbours": {"Ba": "8 Cu (4 at 3.53 and 4 at 3.70 Å) and 8 Bi (4 at 3.61 and 4 at 3.74 Å) [1 more Bi at 3.93 Å]", "Cu1": "4 Bi at 2.76 Å, 4 Cu at 3.40 Å and 4 Ba at 3.53 Å", "Cu2": "5 Bi (1 at 2.68 and 4 at 2.78 Å) and 4 Ba at 3.70 Å", "Bi1": "4 Cu at 2.78 Å, 4 Bi at 3.40 Å and 4 Ba at 3.74 Å [distorted cuboctahedron]", "Bi2": "5 Cu (1 at 2.68 and 4 at 2.76 Å) and 4 Ba at 3.61 Å [1 more Ba at 3.93 Å]"}, "lowest_mixture_of_other_formulas": [{"formula": "BaBi2", "space_group": "P2_1/m", "share_of_atoms": 0.6, "formation_energy_eV_per_atom": -0.817, "structure_is_by_analogy": true}, {"formula": "Cu", "share_of_atoms": 0.4}], "energy_above_that_mixture_meV_per_atom": 92}, "structure": {"origin_choice": 2, "cell": {"a": 4.81, "c": 10.871}, "sites": [["Ba", "2c", 0.25, 0.25, 0.2371], ["Cu", "2a", 0.75, 0.25, 0], ["Cu", "2c", 0.25, 0.25, 0.6288], ["Bi", "2b", 0.75, 0.25, 0.5], ["Bi", "2c", 0.25, 0.25, 0.8753]], "relaxed_in": "r²SCAN+rVV10", "before_relaxation": {"source": "a calculated one from the Open Quantum Materials Database", "space_group": "P4/nmm", "origin_choice": 2, "cell": {"a": 4.861, "c": 11.118}, "sites": [["Ba", "2c", 0.25, 0.25, 0.2362], ["Cu", "2a", 0.75, 0.25, 0], ["Cu", "2c", 0.25, 0.25, 0.6312], ["Bi", "2b", 0.75, 0.25, 0.5], ["Bi", "2c", 0.25, 0.25, 0.8765]]}}, "notes_on_the_results": {"notes": ["The values with spin–orbit coupling rest on a further run, with no atom moved. All the others leave it out. In our tests on four compounds of Pb, formation energies lay 0.12 eV per atom below measured enthalpies on average without the coupling, and 0.03 below with it. The coupling's change in the states at the Fermi level is only rough, above all near a band's edge, since its tetrahedra aren't corrected for the bands' curvature.", "Learned potentials relaxed some other structures of this formula and put them higher, and DFT didn't calculate them, so one may still be lower. The nearest is in space group I4/mmm, and is estimated to lie about 55 meV per atom higher.", "The relaxed crystal is itself among the listed phases, one built by analogy with a form of BaCu₂Sb₂.", "No lower state came from starting with parallel spins."], "on_the_method": {"known_error": "On compounds with a large volume per atom in our tests, it missed measured formation enthalpies by 0.06 eV per atom and volumes by 1.7% on average. Its competing phases and elements may have used any of our builds. Put on one zero, their energies agreed within 0.13 meV per atom in nine of ten, but about one magnetic run in fifty ended in another state."}}, "run_times": {"relaxation_and_ground_state": ["The learned potential PET-MAD, first guess at the structure, which DFT may not use (10 atoms): 13 s on 4 vCPUs (AMD EPYC).", "r²SCAN+rVV10 single point, 5 runs (10 atoms): from 10 s (128 k-points, light settings) to 18 s (384 k-points) on 4 vCPUs (AMD EPYC), summing to 74 s.", "r²SCAN+rVV10 relaxation (10 atoms, 144 k-points, 5 steps): 10 s on 16 vCPUs (AMD EPYC).", "r²SCAN+rVV10 single point with band energies (10 atoms, 192 k-points, bands at 101 k-points): 13 s on 16 vCPUs (AMD EPYC).", "r²SCAN+rVV10 single point with density of states (10 atoms, 72 k-points, 576-point k-mesh for the density of states): 10 s on 16 vCPUs (AMD EPYC).", "r²SCAN+rVV10+SOC single point with density of states (10 atoms, 72 k-points, 576-point k-mesh for the density of states): 21 s on 16 vCPUs (AMD EPYC).", "Together these used 20 vCPU-minutes."]}}